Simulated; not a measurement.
{"formula": "AgSO4·H2O", "space_group": "P-1", "property": "altermagnetism and spin splitting", "method": {"name": "r²SCAN", "program": "dft", "known_error": "Its classing of a given order agreed with a second analysis for all 137 antiferromagnets in our tests, so it is as sure as the calculated order and structure."}, "notes": ["The remaining notes are on the crystal's structure and ground state.", "r²SCAN can choose the wrong magnetic order, or give one to a crystal that really has none."], "caution": "The crystal's structure or ground state is in some doubt; see the notes after the results.", "values": {"is_altermagnet": false, "largest_spin_moment_within_a_sphere_μB": 0.5}, "structure": {"cell": {"a": 5.141, "b": 5.402, "c": 7.912, "alpha": 106.43, "beta": 105.08, "gamma": 92.77}, "sites": [["Ag", "1a", 0, 0, 0], ["Ag", "1f", 0.5, 0, 0.5], ["H", "2i", 0.0048, 0.2592, 0.6795], ["H", "2i", 0.2035, 0.6201, 0.2207], ["S", "2i", 0.3826, 0.6801, 0.7664], ["O", "2i", 0.1455, 0.7886, 0.275], ["O", "2i", 0.2695, 0.4261, 0.631], ["O", "2i", 0.2762, 0.7226, 0.9282], ["O", "2i", 0.3149, 0.3171, 0.1724], ["O", "2i", 0.3177, 0.8994, 0.6904]], "relaxed_in": "r²SCAN", "starting_structure": "a calculated one from the Open Quantum Materials Database"}, "ground_state": {"method": "r²SCAN", "program": "dft", "energy_above_hull_meV_per_atom": 0, "magnetic_order": "antiferromagnetic"}, "notes_on_the_results": {"notes": ["In the calculated order, spins are parallel out to 4.12 Å, and opposed in all of the Ag1–Ag1 pairs at 5.14 Å and in all of the Ag2–Ag2 pairs at 5.14 Å. An element's sites are numbered as they come in the structure. The real crystal's pattern can be another.", "It isn't an altermagnet, since a translation takes one spin's atoms to the other's, which makes the two spins' bands the same at every k-point. None of the orders that were searched is one.", "The remaining notes are on the crystal's structure and ground state.", "Without a U, the gap in r²SCAN of a compound with moments on an open d shell can be several times too narrow."]}}